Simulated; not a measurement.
{"material": "amorphous Zn₀.₈Zr₀.₂O₁.₂ on GaN", "family": "amorphous insulators on GaN and silicon carbide", "design": {"channel": "GaN", "host": "Zn", "guest": "Zr", "share": 0.2, "nitrogen": 0}, "what": "one periodic stack of amorphous Zn₀.₈Zr₀.₂O₁.₂ and GaN(0001), with two interfaces", "formula": "Ga120Zn48Zr12H18N120O81", "method": "Quenched from the melt with the learned potential PET-MAD, and partly relaxed in r²SCAN with the channel's inner planes held. The barriers use this stack's line-up, HSE06 edges for the channel, and dielectric-dependent PBE0 edges for the vibrating glass. The channel is two mirrored halves, whose backs are capped with hydrogen and face each other across a gap.", "check_against_measurements": {"summary": "Barriers for holes were compared with 18 photoemission values from three groups, mostly of simple oxides on GaN. A change of insulator within one group's values was 0.63 eV off, against 1.03 eV for predicting no change, but among the metal oxides alone it was hardly better than predicting no change. Barriers for electrons failed the same check (1.6 eV off, no better than no change), and oxynitrides, the interface's own dipole and the other properties are unchecked.", "properties": {"barrier for holes": {"bar": "missed, with an error in a change of 0.63 eV, where 0.5 was allowed and predicting no change gives 1.03", "least_change_taken_as_resolved": "0.65 eV"}}, "failed": {"barrier for electrons": "an error in a change of 1.63 eV, against a bar of 0.50 and 1.60 for predicting no change"}}, "known_limit": "Against 12 measured cases on GaN and SiC, ten of this method's conduction edges were within about 0.8 eV, as often high as low. MgO's was about 3 eV too low, and that of an oxide of Al and Ti 1.5 eV too high. So a change in the barrier for electrons between insulators was no better than predicting none.", "caveats": ["By our own rule, a cell is partly crystallised if its cations' strongest Bragg peak is over half a perfect crystal's. Glassy ones have 0.15 to 0.4 of it, and some lie between.", "The hybrid's gaps of these glasses can miss those of real films by about 2 eV either way. Silica's is 9.9 eV against a measured 8.9 (Afanas'ev and Stesmans, 2000), and MgO's barriers on GaN are 2.3 eV for holes and 0.1 for electrons, against a measured 1.2 and 2.8 (Supardan and colleagues, 2019)."], "against_photoemission": "This very pair wasn't compared. In the check's ZnO on GaN, the barrier for holes is 0.71 eV below one group's measured value. This design may miss by another amount.", "quench_ps": 14.1, "partly_crystallised": false, "strongest_bragg_peak_of_the_cations": 0.3, "barriers_ev": {"electrons": -0.055, "holes": 0.737}, "r2scan_gap_at_one_k_point_ev": 2.394, "largest_force_left_ev_angstrom": 0.134, "structure_from_learned_potential": {"lattice_angstrom": [[9.567, 5.524, 0.0], [-9.567, 5.524, 0.0], [0.0, 0.0, 48.382]], "sites_fractional": [["Ga", 0.9978, 0.5033, 0.5788], ["Ga", 0.1636, 0.8352, 0.5808], ["Ga", 0.9985, 0.0052, 0.5787], ["Ga", 0.1646, 0.3371, 0.5777], ["Ga", 0.3344, 0.6721, 0.5801], ["Ga", 0.3311, 0.1691, 0.5791], ["Ga", 0.4977, 0.5055, 0.5793], ["Ga", 0.6656, 0.8372, 0.5815], ["Ga", 0.4983, 0.0016, 0.5807], ["Ga", 0.6609, 0.3343, 0.5786], ["Ga", 0.8295, 0.6676, 0.58], ["Ga", 0.8323, 0.171, 0.5807], ["N", 0.1665, 0.6711, 0.5669], ["N", 0.3311, 0.0008, 0.5672], ["N", 0.1657, 0.1695, 0.5657], ["N", 0.3313, 0.5051, 0.566], ["N", 0.5006, 0.8375, 0.567], ["N", 0.4957, 0.3365, 0.5661], ["N", 0.6663, 0.6717, 0.5667], ["N", 0.8307, 0.0036, 0.5669], ["N", 0.664, 0.1677, 0.567], ["N", 0.8293, 0.5018, 0.5663], ["N", 0.9977, 0.8353, 0.5672], ["N", 0.9965, 0.3358, 0.566], ["Ga", 0.1671, 0.6675, 0.5265], ["Ga", 0.3332, 0.9997, 0.5266], ["Ga", 0.1667, 0.1669, 0.5257], ["Ga", 0.3334, 0.501, 0.526], ["Ga", 0.5005, 0.834, 0.5266], ["Ga", 0.4994, 0.3338, 0.526], ["Ga", 0.6669, 0.6678, 0.5265], ["Ga", 0.8324, 0.0002, 0.5266], ["Ga", 0.6664, 0.1663, 0.5265], ["Ga", 0.8328, 0.5004, 0.5261], ["Ga", 0.9999, 0.8333, 0.5266], ["Ga", 0.999, 0.3332, 0.526], ["N", 0.0, 0.5, 0.513], ["N", 0.1667, 0.8333, 0.513], ["N", 0.0, 0.0, 0.513], ["N", 0.1667, 0.3333, 0.513], ["N", 0.3333, 0.6667, 0.513], ["N", 0.3333, 0.1667, 0.513], ["N", 0.5, 0.5, 0.513], ["N", 0.6667, 0.8333, 0.513], ["N", 0.5, 0.0, 0.513], ["N", 0.6667, 0.3333, 0.513], ["N", 0.8333, 0.6667, 0.513], ["N", 0.8333, 0.1667, 0.513], ["Ga", 0.0, 0.5, 0.4726], ["Ga", 0.1667, 0.8333, 0.4726], ["Ga", 0.0, 0.0, 0.4726], ["Ga", 0.1667, 0.3333, 0.4726], ["Ga", 0.3333, 0.6667, 0.4726], ["Ga", 0.3333, 0.1667, 0.4726], ["Ga", 0.5, 0.5, 0.4726], ["Ga", 0.6667, 0.8333, 0.4726], ["Ga", 0.5, 0.0, 0.4726], ["Ga", 0.6667, 0.3333, 0.4726], ["Ga", 0.8333, 0.6667, 0.4726], ["Ga", 0.8333, 0.1667, 0.4726], ["N", 0.1667, 0.6667, 0.4593], ["N", 0.3333, 1.0, 0.4593], ["N", 0.1667, 0.1667, 0.4593], ["N", 0.3333, 0.5, 0.4593], ["N", 0.5, 0.8333, 0.4593], ["N", 0.5, 0.3333, 0.4593], ["N", 0.6667, 0.6667, 0.4593], ["N", 0.8333, 1.0, 0.4593], ["N", 0.6667, 0.1667, 0.4593], ["N", 0.8333, 0.5, 0.4593], ["N", 0.0, 0.8333, 0.4593], ["N", 1.0, 0.3333, 0.4593], ["Ga", 0.1667, 0.6667, 0.4189], ["Ga", 0.3333, 1.0, 0.4189], ["Ga", 0.1667, 0.1667, 0.4189], ["Ga", 0.3333, 0.5, 0.4189], ["Ga", 0.5, 0.8333, 0.4189], ["Ga", 0.5, 0.3333, 0.4189], ["Ga", 0.6667, 0.6667, 0.4189], ["Ga", 0.8333, 1.0, 0.4189], ["Ga", 0.6667, 0.1667, 0.4189], ["Ga", 0.8333, 0.5, 0.4189], ["Ga", 0.0, 0.8333, 0.4189], ["Ga", 1.0, 0.3333, 0.4189], ["N", 0.0, 0.5, 0.4057], ["N", 0.1667, 0.8333, 0.4057], ["N", 0.0, 0.0, 0.4057], ["N", 0.1667, 0.3333, 0.4057], ["N", 0.3333, 0.6667, 0.4057], ["N", 0.3333, 0.1667, 0.4057], ["N", 0.5, 0.5, 0.4057], ["N", 0.6667, 0.8333, 0.4057], ["N", 0.5, 0.0, 0.4057], ["N", 0.6667, 0.3333, 0.4057], ["N", 0.8333, 0.6667, 0.4057], ["N", 0.8333, 0.1667, 0.4057], ["Ga", 0.0, 0.5, 0.3652], ["Ga", 0.1667, 0.8333, 0.3652], ["Ga", 0.0, 0.0, 0.3652], ["Ga", 0.1667, 0.3333, 0.3652], ["Ga", 0.3333, 0.6667, 0.3652], ["Ga", 0.3333, 0.1667, 0.3652], ["Ga", 0.5, 0.5, 0.3652], ["Ga", 0.6667, 0.8333, 0.3652], ["Ga", 0.5, 0.0, 0.3652], ["Ga", 0.6667, 0.3333, 0.3652], ["Ga", 0.8333, 0.6667, 0.3652], ["Ga", 0.8333, 0.1667, 0.3652], ["N", 0.1667, 0.6667, 0.352], ["N", 0.3333, 1.0, 0.352], ["N", 0.1667, 0.1667, 0.352], ["N", 0.3333, 0.5, 0.352], ["N", 0.5, 0.8333, 0.352], ["N", 0.5, 0.3333, 0.352], ["N", 0.6667, 0.6667, 0.352], ["N", 0.8333, 1.0, 0.352], ["N", 0.6667, 0.1667, 0.352], ["N", 0.8333, 0.5, 0.352], ["N", 0.0, 0.8333, 0.352], ["N", 1.0, 0.3333, 0.352], ["H", 0.3333, 1.0, 0.3309], ["H", 0.1667, 0.1667, 0.3309], ["H", 0.3333, 0.5, 0.3309], ["H", 0.5, 0.8333, 0.3309], ["H", 0.6667, 0.6667, 0.3309], ["H", 0.6667, 0.1667, 0.3309], ["H", 0.8333, 0.5, 0.3309], ["H", 0.0, 0.8333, 0.3309], ["H", 1.0, 0.3333, 0.3309], ["Ga", 0.009, 0.5036, 0.0012], ["Ga", 0.1692, 0.8337, 0.0013], ["Ga", 0.0017, 0.0031, 0.0002], ["Ga", 0.1732, 0.336, 0.9995], ["Ga", 0.34, 0.6703, 0.0005], ["Ga", 0.3326, 0.1644, 0.9991], ["Ga", 0.5046, 0.5061, 0.9995], ["Ga", 0.6735, 0.8412, 0.9994], ["Ga", 0.4999, 0.0007, 0.9996], ["Ga", 0.6682, 0.3371, 0.0017], ["Ga", 0.8399, 0.6683, 0.9996], ["Ga", 0.8369, 0.1693, 0.0029], ["N", 0.1736, 0.6701, 0.014], ["N", 0.3355, 0.0017, 0.0134], ["N", 0.1703, 0.1693, 0.0132], ["N", 0.3376, 0.5027, 0.0132], ["N", 0.5044, 0.8375, 0.0133], ["N", 0.4984, 0.3352, 0.0127], ["N", 0.6723, 0.6712, 0.0123], ["N", 0.8371, 0.0025, 0.0144], ["N", 0.6658, 0.1674, 0.0135], ["N", 0.839, 0.5014, 0.0139], ["N", 0.0029, 0.8362, 0.0132], ["N", 0.0075, 0.3362, 0.0139], ["Ga", 0.1679, 0.6672, 0.054], ["Ga", 0.3339, 0.0006, 0.0536], ["Ga", 0.1673, 0.1671, 0.0534], ["Ga", 0.3338, 0.5001, 0.0535], ["Ga", 0.5008, 0.8341, 0.0535], ["Ga", 0.499, 0.3335, 0.0533], ["Ga", 0.6676, 0.6674, 0.053], ["Ga", 0.8338, 0.9996, 0.0541], ["Ga", 0.6659, 0.1663, 0.0538], ["Ga", 0.8343, 0.5004, 0.0539], ["Ga", 0.0002, 0.8338, 0.0535], ["Ga", 0.0017, 0.3341, 0.054], ["N", 0.0, 0.5, 0.0669], ["N", 0.1667, 0.8333, 0.0669], ["N", 0.0, 0.0, 0.0669], ["N", 0.1667, 0.3333, 0.0669], ["N", 0.3333, 0.6667, 0.0669], ["N", 0.3333, 0.1667, 0.0669], ["N", 0.5, 0.5, 0.0669], ["N", 0.6667, 0.8333, 0.0669], ["N", 0.5, 0.0, 0.0669], ["N", 0.6667, 0.3333, 0.0669], ["N", 0.8333, 0.6667, 0.0669], ["N", 0.8333, 0.1667, 0.0669], ["Ga", 0.0, 0.5, 0.1074], ["Ga", 0.1667, 0.8333, 0.1074], ["Ga", 0.0, 0.0, 0.1074], ["Ga", 0.1667, 0.3333, 0.1074], ["Ga", 0.3333, 0.6667, 0.1074], ["Ga", 0.3333, 0.1667, 0.1074], ["Ga", 0.5, 0.5, 0.1074], ["Ga", 0.6667, 0.8333, 0.1074], ["Ga", 0.5, 0.0, 0.1074], ["Ga", 0.6667, 0.3333, 0.1074], ["Ga", 0.8333, 0.6667, 0.1074], ["Ga", 0.8333, 0.1667, 0.1074], ["N", 0.1667, 0.6667, 0.1206], ["N", 0.3333, 1.0, 0.1206], ["N", 0.1667, 0.1667, 0.1206], ["N", 0.3333, 0.5, 0.1206], ["N", 0.5, 0.8333, 0.1206], ["N", 0.5, 0.3333, 0.1206], ["N", 0.6667, 0.6667, 0.1206], ["N", 0.8333, 1.0, 0.1206], ["N", 0.6667, 0.1667, 0.1206], ["N", 0.8333, 0.5, 0.1206], ["N", 0.0, 0.8333, 0.1206], ["N", 1.0, 0.3333, 0.1206], ["Ga", 0.1667, 0.6667, 0.161], ["Ga", 0.3333, 1.0, 0.161], ["Ga", 0.1667, 0.1667, 0.161], ["Ga", 0.3333, 0.5, 0.161], ["Ga", 0.5, 0.8333, 0.161], ["Ga", 0.5, 0.3333, 0.161], ["Ga", 0.6667, 0.6667, 0.161], ["Ga", 0.8333, 1.0, 0.161], ["Ga", 0.6667, 0.1667, 0.161], ["Ga", 0.8333, 0.5, 0.161], ["Ga", 0.0, 0.8333, 0.161], ["Ga", 1.0, 0.3333, 0.161], ["N", 0.0, 0.5, 0.1743], ["N", 0.1667, 0.8333, 0.1743], ["N", 0.0, 0.0, 0.1743], ["N", 0.1667, 0.3333, 0.1743], ["N", 0.3333, 0.6667, 0.1743], ["N", 0.3333, 0.1667, 0.1743], ["N", 0.5, 0.5, 0.1743], ["N", 0.6667, 0.8333, 0.1743], ["N", 0.5, 0.0, 0.1743], ["N", 0.6667, 0.3333, 0.1743], ["N", 0.8333, 0.6667, 0.1743], ["N", 0.8333, 0.1667, 0.1743], ["Ga", 0.0, 0.5, 0.2147], ["Ga", 0.1667, 0.8333, 0.2147], ["Ga", 0.0, 0.0, 0.2147], ["Ga", 0.1667, 0.3333, 0.2147], ["Ga", 0.3333, 0.6667, 0.2147], ["Ga", 0.3333, 0.1667, 0.2147], ["Ga", 0.5, 0.5, 0.2147], ["Ga", 0.6667, 0.8333, 0.2147], ["Ga", 0.5, 0.0, 0.2147], ["Ga", 0.6667, 0.3333, 0.2147], ["Ga", 0.8333, 0.6667, 0.2147], ["Ga", 0.8333, 0.1667, 0.2147], ["N", 0.1667, 0.6667, 0.228], ["N", 0.3333, 1.0, 0.228], ["N", 0.1667, 0.1667, 0.228], ["N", 0.3333, 0.5, 0.228], ["N", 0.5, 0.8333, 0.228], ["N", 0.5, 0.3333, 0.228], ["N", 0.6667, 0.6667, 0.228], ["N", 0.8333, 1.0, 0.228], ["N", 0.6667, 0.1667, 0.228], ["N", 0.8333, 0.5, 0.228], ["N", 0.0, 0.8333, 0.228], ["N", 1.0, 0.3333, 0.228], ["H", 0.3333, 1.0, 0.249], ["H", 0.1667, 0.1667, 0.249], ["H", 0.3333, 0.5, 0.249], ["H", 0.5, 0.8333, 0.249], ["H", 0.6667, 0.6667, 0.249], ["H", 0.6667, 0.1667, 0.249], ["H", 0.8333, 0.5, 0.249], ["H", 0.0, 0.8333, 0.249], ["H", 1.0, 0.3333, 0.249], ["O", 0.6845, 0.0113, 0.6681], ["Zn", 0.8929, 0.4578, 0.7996], ["Zn", 0.141, 0.977, 0.9458], ["Zn", 0.285, 0.5565, 0.7438], ["O", 0.3073, 0.367, 0.8095], ["O", 0.4613, 0.2432, 0.8549], ["O", 0.491, 0.5008, 0.8633], ["O", 0.4689, 0.6019, 0.7302], ["Zn", 0.0895, 0.2332, 0.7018], ["Zn", 0.0007, 0.9152, 0.6895], ["O", 0.4829, 0.3449, 0.7089], ["O", 0.6825, 0.173, 0.9221], ["O", 0.0463, 0.0565, 0.7192], ["O", 0.5196, 0.6854, 0.6697], ["Zr", 0.8391, 0.2916, 0.8936], ["Zn", 0.8842, 0.025, 0.7407], ["O", 0.1762, 0.2044, 0.8688], ["O", 0.9471, 0.2937, 0.711], ["O", 0.3544, 0.6738, 0.962], ["Zr", 0.5847, 0.4106, 0.8842], ["O", 0.2411, 0.4222, 0.7052], ["O", 0.6672, 0.3457, 0.9636], ["Zr", 0.6732, 0.3917, 0.6897], ["O", 0.0335, 0.4171, 0.8709], ["Zn", 0.6952, 0.9393, 0.8812], ["Zr", 0.1222, 0.2398, 0.7902], ["Zn", 0.4291, 0.994, 0.7886], ["O", 0.8728, 0.4307, 0.7595], ["O", 0.6771, 0.8638, 0.9618], ["Zn", 0.9652, 0.3144, 0.8373], ["O", 0.288, 0.5068, 0.9046], ["O", 0.4791, 0.021, 0.8309], ["Zn", 0.4643, 0.8526, 0.8429], ["O", 0.3037, 0.9889, 0.7266], ["Zn", 0.9821, 0.3406, 0.7498], ["O", 0.6125, 0.6762, 0.7889], ["Zn", 0.4325, 0.1453, 0.7067], ["O", 0.8318, 0.1804, 0.6192], ["O", 0.5967, 0.112, 0.7726], ["O", 0.0093, 0.0186, 0.9623], ["O", 0.9783, 0.246, 0.914], ["Zr", 0.1946, 0.6508, 0.8092], ["O", 0.1472, 0.5109, 0.658], ["O", 0.3245, 0.1492, 0.9601], ["Zr", 0.4404, 0.4934, 0.694], ["O", 0.3324, 0.6516, 0.7827], ["Zn", 0.677, 0.5142, 0.9446], ["Zn", 0.3366, 0.0593, 0.8447], ["O", 0.1698, 0.021, 0.6631], ["Zr", 0.1625, 0.1834, 0.642], ["O", 0.8553, 0.6516, 0.9621], ["Zn", 0.6733, 0.0216, 0.9452], ["O", 0.8458, 0.8544, 0.6639], ["O", 0.7497, 0.1235, 0.8673], ["O", 0.0033, 0.0167, 0.6169], ["O", 0.325, 0.165, 0.6177], ["Zn", 0.6822, 0.8473, 0.6879], ["Zr", 0.0555, 0.8567, 0.8001], ["Zn", 0.1419, 0.3274, 0.8905], ["O", 0.0002, 0.7987, 0.7592], ["O", 0.8992, 0.8696, 0.8205], ["O", 0.341, 0.6827, 0.6185], ["O", 0.6961, 0.5975, 0.907], ["Zn", 0.5317, 0.7005, 0.9434], ["Zn", 0.8286, 0.0117, 0.6406], ["O", 0.1634, 0.3661, 0.7584], ["Zn", 0.3334, 0.8245, 0.9444], ["Zn", 0.4925, 0.3527, 0.6359], ["Zn", 0.2015, 0.5128, 0.9416], ["Zn", 0.4821, 0.6378, 0.8849], ["Zn", 0.8201, 0.4889, 0.6321], ["O", 0.4928, 0.515, 0.6169], ["O", 0.6235, 0.5045, 0.6647], ["O", 0.9931, 0.5114, 0.6167], ["Zn", 0.7022, 0.7803, 0.8208], ["O", 0.8419, 0.179, 0.9652], ["O", 0.493, 0.0036, 0.6197], ["O", 0.641, 0.2122, 0.7127], ["O", 0.2779, 0.6948, 0.8474], ["O", 0.9965, 0.163, 0.8253], ["O", 0.4831, 0.3127, 0.9183], ["Zn", 0.3566, 0.3339, 0.9449], ["O", 0.9061, 0.148, 0.7701], ["O", 0.0016, 0.6527, 0.8083], ["O", 0.5993, 0.8034, 0.8494], ["O", 0.7302, 0.8701, 0.7265], ["O", 0.0731, 0.4414, 0.8061], ["O", 0.1683, 0.8256, 0.9629], ["Zn", 0.24, 0.8244, 0.7029], ["Zn", 0.837, 0.3428, 0.9508], ["Zn", 0.5022, 0.8324, 0.6427], ["O", 0.3185, 0.8418, 0.6666], ["O", 0.8272, 0.6637, 0.6192], ["O", 0.8722, 0.9338, 0.8814], ["Zn", 0.1954, 0.6013, 0.8829], ["O", 0.7286, 0.3666, 0.8706], ["O", 0.1367, 0.0669, 0.781], ["Zn", 0.001, 0.1716, 0.9471], ["O", 0.0282, 0.8344, 0.9168], ["Zr", 0.0131, 0.0297, 0.852], ["O", 0.6666, 0.842, 0.6198], ["O", 0.0402, 0.7705, 0.7014], ["Zn", 0.761, 0.1434, 0.7913], ["O", 0.149, 0.6208, 0.7261], ["O", 0.5105, 0.519, 0.9603], ["O", 0.1563, 0.8359, 0.62], ["O", 0.2472, 0.8587, 0.7954], ["Zr", 0.0097, 0.6598, 0.9352], ["O", 0.787, 0.534, 0.7172], ["O", 0.1594, 0.3348, 0.6156], ["Zn", 0.8458, 0.7828, 0.9041], ["Zn", 0.6592, 0.672, 0.6399], ["Zn", 0.6385, 0.1991, 0.8457], ["O", 0.1904, 0.3404, 0.9603], ["Zn", 0.5196, 0.1813, 0.9418], ["O", 0.5591, 0.7995, 0.9077], ["Zn", 0.1058, 0.4846, 0.6955], ["O", 0.7889, 0.2811, 0.8179], ["O", 0.8823, 0.4718, 0.9179], ["O", 0.1954, 0.6931, 0.9172], ["Zn", 0.1716, 0.6724, 0.6369], ["Zn", 0.423, 0.5483, 0.7957], ["O", 0.3297, 0.356, 0.6595], ["O", 0.4875, 0.9975, 0.9603], ["Zr", 0.9721, 0.6435, 0.7337], ["O", 0.6467, 0.332, 0.6168], ["Zn", 0.9958, 0.348, 0.6377], ["Zn", 0.9779, 0.8424, 0.6342], ["Zn", 0.6229, 0.729, 0.7517], ["Zn", 0.3185, 0.5083, 0.6358], ["Zn", 0.155, 0.0014, 0.7436], ["Zn", 0.6946, 0.2703, 0.7489], ["O", 0.4883, 0.1754, 0.6653], ["O", 0.7975, 0.3495, 0.6633], ["O", 0.0302, 0.5068, 0.9631], ["O", 0.1474, 0.964, 0.8387], ["Zn", 0.6628, 0.1761, 0.6372], ["Zr", 0.3348, 0.0075, 0.6453], ["Zn", 0.7778, 0.1792, 0.69], ["Zn", 0.3421, 0.3288, 0.8467], ["O", 0.0089, 0.1828, 0.6637]]}, "structure_after_r2scan": {"lattice_angstrom": [[9.567, 5.524, 0.0], [-9.567, 5.524, 0.0], [0.0, 0.0, 48.382]], "sites_fractional": [["Ga", 0.9968, 0.5002, 0.579], ["Ga", 0.1625, 0.8314, 0.5805], ["Ga", 0.9969, 0.0012, 0.5785], ["Ga", 0.1637, 0.3335, 0.5777], ["Ga", 0.3339, 0.6687, 0.5801], ["Ga", 0.33, 0.1651, 0.579], ["Ga", 0.4967, 0.5021, 0.5793], ["Ga", 0.6647, 0.8336, 0.5815], ["Ga", 0.4974, 0.9983, 0.5805], ["Ga", 0.6598, 0.3311, 0.5786], ["Ga", 0.8283, 0.664, 0.58], ["Ga", 0.8313, 0.1674, 0.5806], ["N", 0.1658, 0.6675, 0.5669], ["N", 0.3304, 0.9975, 0.5671], ["N", 0.1648, 0.1661, 0.5657], ["N", 0.3303, 0.5018, 0.566], ["N", 0.4998, 0.8344, 0.567], ["N", 0.4946, 0.3333, 0.5661], ["N", 0.6653, 0.6685, 0.5668], ["N", 0.8296, 0.0005, 0.5669], ["N", 0.6633, 0.1649, 0.5669], ["N", 0.8286, 0.4987, 0.5663], ["N", 0.9966, 0.8317, 0.5671], ["N", 0.9958, 0.3329, 0.5662], ["Ga", 0.1671, 0.6671, 0.5265], ["Ga", 0.3332, 0.9994, 0.5266], ["Ga", 0.1667, 0.1666, 0.5258], ["Ga", 0.3333, 0.5008, 0.5261], ["Ga", 0.5004, 0.8337, 0.5267], ["Ga", 0.4992, 0.3336, 0.5261], ["Ga", 0.6669, 0.6675, 0.5265], ["Ga", 0.8322, 1.0, 0.5266], ["Ga", 0.6663, 0.1661, 0.5265], ["Ga", 0.8327, 0.5002, 0.5262], ["Ga", 0.9997, 0.8329, 0.5265], ["Ga", 0.9989, 0.333, 0.5261], ["N", 0.0, 0.5, 0.513], ["N", 0.1667, 0.8333, 0.513], ["N", 0.0, 0.0, 0.513], ["N", 0.1667, 0.3333, 0.513], ["N", 0.3333, 0.6667, 0.513], ["N", 0.3333, 0.1667, 0.513], ["N", 0.5, 0.5, 0.513], ["N", 0.6667, 0.8333, 0.513], ["N", 0.5, 0.0, 0.513], ["N", 0.6667, 0.3333, 0.513], ["N", 0.8333, 0.6667, 0.513], ["N", 0.8333, 0.1667, 0.513], ["Ga", 0.0, 0.5, 0.4726], ["Ga", 0.1667, 0.8333, 0.4726], ["Ga", 0.0, 0.0, 0.4726], ["Ga", 0.1667, 0.3333, 0.4726], ["Ga", 0.3333, 0.6667, 0.4726], ["Ga", 0.3333, 0.1667, 0.4726], ["Ga", 0.5, 0.5, 0.4726], ["Ga", 0.6667, 0.8333, 0.4726], ["Ga", 0.5, 0.0, 0.4726], ["Ga", 0.6667, 0.3333, 0.4726], ["Ga", 0.8333, 0.6667, 0.4726], ["Ga", 0.8333, 0.1667, 0.4726], ["N", 0.1667, 0.6667, 0.4593], ["N", 0.3333, 1.0, 0.4593], ["N", 0.1667, 0.1667, 0.4593], ["N", 0.3333, 0.5, 0.4593], ["N", 0.5, 0.8333, 0.4593], ["N", 0.5, 0.3333, 0.4593], ["N", 0.6667, 0.6667, 0.4593], ["N", 0.8333, 1.0, 0.4593], ["N", 0.6667, 0.1667, 0.4593], ["N", 0.8333, 0.5, 0.4593], ["N", 0.0, 0.8333, 0.4593], ["N", 1.0, 0.3333, 0.4593], ["Ga", 0.1667, 0.6667, 0.4189], ["Ga", 0.3333, 1.0, 0.4189], ["Ga", 0.1667, 0.1667, 0.4189], ["Ga", 0.3333, 0.5, 0.4189], ["Ga", 0.5, 0.8333, 0.4189], ["Ga", 0.5, 0.3333, 0.4189], ["Ga", 0.6667, 0.6667, 0.4189], ["Ga", 0.8333, 1.0, 0.4189], ["Ga", 0.6667, 0.1667, 0.4189], ["Ga", 0.8333, 0.5, 0.4189], ["Ga", 0.0, 0.8333, 0.4189], ["Ga", 1.0, 0.3333, 0.4189], ["N", 0.0, 0.5, 0.4057], ["N", 0.1667, 0.8333, 0.4057], ["N", 0.0, 0.0, 0.4057], ["N", 0.1667, 0.3333, 0.4057], ["N", 0.3333, 0.6667, 0.4057], ["N", 0.3333, 0.1667, 0.4057], ["N", 0.5, 0.5, 0.4057], ["N", 0.6667, 0.8333, 0.4057], ["N", 0.5, 0.0, 0.4057], ["N", 0.6667, 0.3333, 0.4057], ["N", 0.8333, 0.6667, 0.4057], ["N", 0.8333, 0.1667, 0.4057], ["Ga", 0.0, 0.5, 0.3652], ["Ga", 0.1667, 0.8333, 0.3652], ["Ga", 0.0, 0.0, 0.3652], ["Ga", 0.1667, 0.3333, 0.3652], ["Ga", 0.3333, 0.6667, 0.3652], ["Ga", 0.3333, 0.1667, 0.3652], ["Ga", 0.5, 0.5, 0.3652], ["Ga", 0.6667, 0.8333, 0.3652], ["Ga", 0.5, 0.0, 0.3652], ["Ga", 0.6667, 0.3333, 0.3652], ["Ga", 0.8333, 0.6667, 0.3652], ["Ga", 0.8333, 0.1667, 0.3652], ["N", 0.1667, 0.6667, 0.352], ["N", 0.3333, 1.0, 0.352], ["N", 0.1667, 0.1667, 0.352], ["N", 0.3333, 0.5, 0.352], ["N", 0.5, 0.8333, 0.352], ["N", 0.5, 0.3333, 0.352], ["N", 0.6667, 0.6667, 0.352], ["N", 0.8333, 1.0, 0.352], ["N", 0.6667, 0.1667, 0.352], ["N", 0.8333, 0.5, 0.352], ["N", 0.0, 0.8333, 0.352], ["N", 1.0, 0.3333, 0.352], ["H", 0.3333, 1.0, 0.3309], ["H", 0.1667, 0.1667, 0.3309], ["H", 0.3333, 0.5, 0.3309], ["H", 0.5, 0.8333, 0.3309], ["H", 0.6667, 0.6667, 0.3309], ["H", 0.6667, 0.1667, 0.3309], ["H", 0.8333, 0.5, 0.3309], ["H", 0.0, 0.8333, 0.3309], ["H", 1.0, 0.3333, 0.3309], ["Ga", 0.0081, 0.5015, 0.0012], ["Ga", 0.1686, 0.8312, 0.0011], ["Ga", 0.0012, 0.0009, 0.0002], ["Ga", 0.1727, 0.3344, 0.9994], ["Ga", 0.3392, 0.6678, 0.0004], ["Ga", 0.3315, 0.1622, 0.9992], ["Ga", 0.504, 0.5039, 0.9993], ["Ga", 0.6725, 0.8391, 0.9993], ["Ga", 0.4985, 0.9983, 0.9996], ["Ga", 0.6675, 0.335, 0.0015], ["Ga", 0.8395, 0.6663, 0.9993], ["Ga", 0.8365, 0.1676, 0.003], ["N", 0.1731, 0.6681, 0.014], ["N", 0.3344, 0.9995, 0.0134], ["N", 0.1695, 0.1676, 0.0132], ["N", 0.3376, 0.5008, 0.0131], ["N", 0.5038, 0.8356, 0.0133], ["N", 0.4981, 0.3335, 0.0125], ["N", 0.6722, 0.6695, 0.012], ["N", 0.8366, 0.0006, 0.0142], ["N", 0.6651, 0.1656, 0.0134], ["N", 0.8382, 0.4996, 0.0137], ["N", 0.0025, 0.834, 0.0131], ["N", 0.0072, 0.3346, 0.0139], ["Ga", 0.1678, 0.667, 0.054], ["Ga", 0.3338, 0.0004, 0.0536], ["Ga", 0.1672, 0.1671, 0.0534], ["Ga", 0.3337, 0.4999, 0.0535], ["Ga", 0.5006, 0.834, 0.0535], ["Ga", 0.4989, 0.3333, 0.0533], ["Ga", 0.6676, 0.6673, 0.0529], ["Ga", 0.8336, 0.9993, 0.054], ["Ga", 0.6657, 0.1661, 0.0538], ["Ga", 0.8342, 0.5003, 0.0538], ["Ga", 1.0, 0.8334, 0.0535], ["Ga", 0.0018, 0.334, 0.054], ["N", 0.0, 0.5, 0.0669], ["N", 0.1667, 0.8333, 0.0669], ["N", 0.0, 0.0, 0.0669], ["N", 0.1667, 0.3333, 0.0669], ["N", 0.3333, 0.6667, 0.0669], ["N", 0.3333, 0.1667, 0.0669], ["N", 0.5, 0.5, 0.0669], ["N", 0.6667, 0.8333, 0.0669], ["N", 0.5, 0.0, 0.0669], ["N", 0.6667, 0.3333, 0.0669], ["N", 0.8333, 0.6667, 0.0669], ["N", 0.8333, 0.1667, 0.0669], ["Ga", 0.0, 0.5, 0.1074], ["Ga", 0.1667, 0.8333, 0.1074], ["Ga", 0.0, 0.0, 0.1074], ["Ga", 0.1667, 0.3333, 0.1074], ["Ga", 0.3333, 0.6667, 0.1074], ["Ga", 0.3333, 0.1667, 0.1074], ["Ga", 0.5, 0.5, 0.1074], ["Ga", 0.6667, 0.8333, 0.1074], ["Ga", 0.5, 0.0, 0.1074], ["Ga", 0.6667, 0.3333, 0.1074], ["Ga", 0.8333, 0.6667, 0.1074], ["Ga", 0.8333, 0.1667, 0.1074], ["N", 0.1667, 0.6667, 0.1206], ["N", 0.3333, 1.0, 0.1206], ["N", 0.1667, 0.1667, 0.1206], ["N", 0.3333, 0.5, 0.1206], ["N", 0.5, 0.8333, 0.1206], ["N", 0.5, 0.3333, 0.1206], ["N", 0.6667, 0.6667, 0.1206], ["N", 0.8333, 1.0, 0.1206], ["N", 0.6667, 0.1667, 0.1206], ["N", 0.8333, 0.5, 0.1206], ["N", 0.0, 0.8333, 0.1206], ["N", 1.0, 0.3333, 0.1206], ["Ga", 0.1667, 0.6667, 0.161], ["Ga", 0.3333, 1.0, 0.161], ["Ga", 0.1667, 0.1667, 0.161], ["Ga", 0.3333, 0.5, 0.161], ["Ga", 0.5, 0.8333, 0.161], ["Ga", 0.5, 0.3333, 0.161], ["Ga", 0.6667, 0.6667, 0.161], ["Ga", 0.8333, 1.0, 0.161], ["Ga", 0.6667, 0.1667, 0.161], ["Ga", 0.8333, 0.5, 0.161], ["Ga", 0.0, 0.8333, 0.161], ["Ga", 1.0, 0.3333, 0.161], ["N", 0.0, 0.5, 0.1743], ["N", 0.1667, 0.8333, 0.1743], ["N", 0.0, 0.0, 0.1743], ["N", 0.1667, 0.3333, 0.1743], ["N", 0.3333, 0.6667, 0.1743], ["N", 0.3333, 0.1667, 0.1743], ["N", 0.5, 0.5, 0.1743], ["N", 0.6667, 0.8333, 0.1743], ["N", 0.5, 0.0, 0.1743], ["N", 0.6667, 0.3333, 0.1743], ["N", 0.8333, 0.6667, 0.1743], ["N", 0.8333, 0.1667, 0.1743], ["Ga", 0.0, 0.5, 0.2147], ["Ga", 0.1667, 0.8333, 0.2147], ["Ga", 0.0, 0.0, 0.2147], ["Ga", 0.1667, 0.3333, 0.2147], ["Ga", 0.3333, 0.6667, 0.2147], ["Ga", 0.3333, 0.1667, 0.2147], ["Ga", 0.5, 0.5, 0.2147], ["Ga", 0.6667, 0.8333, 0.2147], ["Ga", 0.5, 0.0, 0.2147], ["Ga", 0.6667, 0.3333, 0.2147], ["Ga", 0.8333, 0.6667, 0.2147], ["Ga", 0.8333, 0.1667, 0.2147], ["N", 0.1667, 0.6667, 0.228], ["N", 0.3333, 1.0, 0.228], ["N", 0.1667, 0.1667, 0.228], ["N", 0.3333, 0.5, 0.228], ["N", 0.5, 0.8333, 0.228], ["N", 0.5, 0.3333, 0.228], ["N", 0.6667, 0.6667, 0.228], ["N", 0.8333, 1.0, 0.228], ["N", 0.6667, 0.1667, 0.228], ["N", 0.8333, 0.5, 0.228], ["N", 0.0, 0.8333, 0.228], ["N", 1.0, 0.3333, 0.228], ["H", 0.3333, 1.0, 0.249], ["H", 0.1667, 0.1667, 0.249], ["H", 0.3333, 0.5, 0.249], ["H", 0.5, 0.8333, 0.249], ["H", 0.6667, 0.6667, 0.249], ["H", 0.6667, 0.1667, 0.249], ["H", 0.8333, 0.5, 0.249], ["H", 0.0, 0.8333, 0.249], ["H", 1.0, 0.3333, 0.249], ["O", 0.6798, 0.9933, 0.6683], ["Zn", 0.8872, 0.4405, 0.7992], ["Zn", 0.1371, 0.9679, 0.9458], ["Zn", 0.2798, 0.5404, 0.7441], ["O", 0.3036, 0.3456, 0.8089], ["O", 0.4579, 0.2252, 0.8547], ["O", 0.4874, 0.4839, 0.8622], ["O", 0.4623, 0.5825, 0.7304], ["Zn", 0.0818, 0.2122, 0.7016], ["Zn", 0.9976, 0.8956, 0.6893], ["O", 0.4791, 0.3286, 0.7089], ["O", 0.6795, 0.1661, 0.9222], ["O", 0.0415, 0.0369, 0.7189], ["O", 0.5166, 0.6695, 0.6698], ["Zr", 0.8355, 0.2774, 0.8934], ["Zn", 0.8806, 0.0048, 0.7407], ["O", 0.17, 0.1883, 0.868], ["O", 0.9417, 0.275, 0.7107], ["O", 0.353, 0.6676, 0.962], ["Zr", 0.5812, 0.396, 0.8838], ["O", 0.2354, 0.4005, 0.7048], ["O", 0.6658, 0.3405, 0.9633], ["Zr", 0.6686, 0.3753, 0.6897], ["O", 0.0294, 0.4015, 0.8704], ["Zn", 0.6903, 0.9228, 0.8809], ["Zr", 0.1184, 0.2211, 0.7897], ["Zn", 0.4251, 0.9734, 0.7873], ["O", 0.8689, 0.413, 0.759], ["O", 0.6731, 0.859, 0.9616], ["Zn", 0.9646, 0.301, 0.8366], ["O", 0.284, 0.4924, 0.904], ["O", 0.4764, 0.0042, 0.8302], ["Zn", 0.4608, 0.8363, 0.8425], ["O", 0.2999, 0.9705, 0.7262], ["Zn", 0.9777, 0.3222, 0.7494], ["O", 0.6093, 0.6527, 0.7889], ["Zn", 0.4278, 0.128, 0.7065], ["O", 0.8297, 0.1719, 0.6192], ["O", 0.5951, 0.0911, 0.7725], ["O", 0.0074, 0.0117, 0.9624], ["O", 0.9742, 0.231, 0.9135], ["Zr", 0.1911, 0.6338, 0.8089], ["O", 0.1455, 0.4996, 0.6578], ["O", 0.3219, 0.144, 0.9604], ["Zr", 0.4354, 0.4761, 0.6939], ["O", 0.3314, 0.635, 0.783], ["Zn", 0.6755, 0.5084, 0.9444], ["Zn", 0.3334, 0.0423, 0.8436], ["O", 0.1641, 0.0075, 0.6624], ["Zr", 0.1601, 0.1732, 0.6416], ["O", 0.8543, 0.6456, 0.9618], ["Zn", 0.6718, 0.0178, 0.9455], ["O", 0.8429, 0.8403, 0.6638], ["O", 0.7429, 0.1072, 0.8677], ["O", 0.0003, 0.0079, 0.6167], ["O", 0.323, 0.1558, 0.6175], ["Zn", 0.6793, 0.8301, 0.6881], ["Zr", 0.0507, 0.839, 0.7995], ["Zn", 0.1382, 0.3123, 0.89], ["O", 0.9967, 0.7819, 0.7585], ["O", 0.8943, 0.8515, 0.8199], ["O", 0.3403, 0.6758, 0.6186], ["O", 0.6943, 0.5831, 0.9062], ["Zn", 0.5303, 0.6942, 0.943], ["Zn", 0.8267, 0.0012, 0.6408], ["O", 0.1595, 0.3483, 0.7582], ["Zn", 0.3309, 0.8171, 0.9446], ["Zn", 0.4899, 0.3444, 0.6357], ["Zn", 0.2015, 0.5072, 0.941], ["Zn", 0.4771, 0.6207, 0.8839], ["Zn", 0.8178, 0.4813, 0.6325], ["O", 0.4911, 0.508, 0.6169], ["O", 0.6225, 0.4903, 0.6647], ["O", 0.9908, 0.5041, 0.6169], ["Zn", 0.697, 0.7597, 0.8207], ["O", 0.8417, 0.1751, 0.9653], ["O", 0.4915, 0.9977, 0.6194], ["O", 0.6365, 0.1954, 0.7126], ["O", 0.2738, 0.6781, 0.8471], ["O", 0.9894, 0.1451, 0.8244], ["O", 0.4757, 0.3006, 0.9177], ["Zn", 0.3544, 0.3274, 0.9447], ["O", 0.9018, 0.1294, 0.7696], ["O", 0.9981, 0.6351, 0.8075], ["O", 0.5938, 0.7845, 0.849], ["O", 0.7249, 0.8505, 0.7267], ["O", 0.0698, 0.425, 0.8053], ["O", 0.1667, 0.8191, 0.9628], ["Zn", 0.237, 0.8062, 0.7024], ["Zn", 0.8354, 0.3371, 0.9506], ["Zn", 0.5021, 0.8239, 0.6429], ["O", 0.3156, 0.8293, 0.6659], ["O", 0.8254, 0.6563, 0.6191], ["O", 0.8669, 0.9171, 0.8804], ["Zn", 0.1902, 0.5864, 0.8827], ["O", 0.7257, 0.3524, 0.8703], ["O", 0.1322, 0.0484, 0.7804], ["Zn", 0.0006, 0.1661, 0.9474], ["O", 0.0269, 0.8246, 0.9166], ["Zr", 0.0082, 0.013, 0.8511], ["O", 0.6651, 0.8343, 0.6197], ["O", 0.0366, 0.7496, 0.7006], ["Zn", 0.7592, 0.1246, 0.792], ["O", 0.1451, 0.6016, 0.7261], ["O", 0.5099, 0.5135, 0.96], ["O", 0.1548, 0.8281, 0.6196], ["O", 0.2431, 0.8404, 0.7945], ["Zr", 0.0076, 0.65, 0.935], ["O", 0.7836, 0.5178, 0.7169], ["O", 0.1577, 0.3264, 0.6156], ["Zn", 0.8437, 0.7692, 0.9034], ["Zn", 0.6584, 0.6621, 0.64], ["Zn", 0.6338, 0.1836, 0.8455], ["O", 0.1894, 0.3366, 0.9602], ["Zn", 0.5152, 0.1743, 0.9418], ["O", 0.5536, 0.7821, 0.9067], ["Zn", 0.1024, 0.465, 0.6952], ["O", 0.7856, 0.2649, 0.8178], ["O", 0.8843, 0.4621, 0.9172], ["O", 0.1936, 0.6815, 0.9171], ["Zn", 0.1701, 0.663, 0.637], ["Zn", 0.4186, 0.5282, 0.7956], ["O", 0.3282, 0.3441, 0.6591], ["O", 0.4847, 0.9921, 0.9603], ["Zr", 0.9688, 0.625, 0.7334], ["O", 0.6447, 0.3255, 0.6167], ["Zn", 0.9927, 0.3385, 0.6376], ["Zn", 0.9784, 0.8344, 0.634], ["Zn", 0.6184, 0.7076, 0.7517], ["Zn", 0.3172, 0.5001, 0.636], ["Zn", 0.1507, 0.9823, 0.7431], ["Zn", 0.6911, 0.2497, 0.749], ["O", 0.4834, 0.1609, 0.6655], ["O", 0.7938, 0.3358, 0.6631], ["O", 0.0288, 0.5024, 0.9632], ["O", 0.1437, 0.949, 0.8379], ["Zn", 0.6608, 0.1695, 0.6365], ["Zr", 0.3316, 0.9962, 0.645], ["Zn", 0.771, 0.1617, 0.69], ["Zn", 0.3377, 0.3098, 0.8463], ["O", 0.0053, 0.1696, 0.6632]]}, "definitions": "The barrier for holes is the channel's valence edge less the insulator's, and that for electrons is the insulator's conduction edge less the channel's. By our own rule, the glass's valence edge passes over one filled level for every 20 anions, which in oxides usually puts it 0.2 to 0.7 eV under the highest, and with nitrogen can put it further. Its conduction edge passes over up to as many empty levels that are spread over fewer than ten atoms.", "run_times": ["r²SCAN and HSE06 on the channel's crystal (4 atoms): 11 s on 16 vCPUs (Intel Xeon).", "melt, quench and vibrations of the glass with PET-MAD, 6 runs (132 atoms): 3,112 to 4,442 s each on 4 vCPUs (AMD EPYC).", "r²SCAN relaxation of the glass in the DFT code, 6 runs (132 atoms): 168 to 598 s each on 16 vCPUs (AMD EPYC).", "levels of the glass in the DFT code, once with HSE06 and twice with dielectric-dependent PBE0, 6 runs (132 atoms): 470 to 1,193 s each on 16 vCPUs (AMD EPYC, Intel Xeon).", "melt and quench of the insulator on the channel with PET-MAD, 10 runs (309 atoms): 808 to 10,649 s each on 16 vCPUs (AMD EPYC, Intel Xeon).", "r²SCAN relaxation of the stack in the DFT code, 10 runs (399 atoms): 396 to 1,175 s each on 16 vCPUs (AMD EPYC, Intel Xeon)."]}